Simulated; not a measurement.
{"material": "amorphous Si₆₉N₃₁ at 2.514 g/cm³", "family": "covalent amorphous films", "design": {"base": "Si", "second": "N", "second_percent": 31, "third": null, "third_percent": 0, "fourth": null, "fourth_percent": 0, "packing": 96}, "nominal_atomic_percent": {"N": 31.0, "Si": 69.0}, "method": "Learned potentials (NEPs) cooled 6 melts of about 100 atoms (starting temperature 2900 to 3200 K) at 5.1 to 5.5 K/ps, at the design's density. Of several coolings of each, the amorphous one of lowest energy was annealed by the learned potential PET-MAD. The amorphous ones were 6 from NEP89. r²SCAN+rVV10 then relaxed each glass's atoms at 0 K. Springs hindered gas molecules from forming while it was hot, and where there is Si they also hinder any O from bonding to C or H. The density is an input. So fast a quench leaves far more dangling bonds than a real film has, and the composition may really crystallise or unmix. VASP then calculated the cells in r²SCAN+rVV10 at one k-point, without spin. A cell counts as relaxed if no force is over 0.15 eV/Å. A learned potential proposes how the ions follow a strain or a field, and directions in which it slides are pinned. That can leave one cell's modulus a fifth too high. The moduli are Voigt's averages, an upper bound. Neighbours are counted within 0.4 Å of the sum of their covalent radii but not across four-membered rings, and their means are over the atoms other than hydrogen. The mean bond length averages each kind of bond's median, and leaves out bonds to hydrogen. The formation energy is from the elements' crystals and molecules, whose runs had their own cutoff and k-meshes, with no correction. The electrons' responses are plain r²SCAN's. The spectrum is of independent electrons on a finer mesh, with the empty bands raised by HSE06's shift. The index is at 633 nm, from ε∞ in a finite field, with that spectrum's dispersion. A defect's absorption can pull a cell's index below √ε∞.", "check_against_measurements": {"summary": "Against measurements on deposited films, at their measured densities, this method's mean error, and its root-mean-square error in a change, were: Young's modulus 15% high and 31% (9 cases, and 4 with no value); index 31% high and 76% (10 cases, and 7 with no value); dielectric constant κ 4% low and 23% (13 cases, and 1 with no value). Over amorphous materials of all sorts, they were 1% high and 2% for 50 bond lengths, and 1% high and 13% for 53 coordination numbers. The index did no better than predicting no change. No formation energy or thermal conductivity was compared.", "properties": {"Young's modulus": {"bar": "missed, with an error in a change of 31%, against a bar of 22% and 143% for predicting no change", "least_change_taken_as_resolved": "37%"}, "dielectric constant κ": {"bar": "missed, with an error in a change of 23%, against a bar of 15% and 40% for predicting no change", "least_change_taken_as_resolved": "27%"}, "mean bond length": {"bar": "missed, with an error in a change of 2.7% among films, against a bar of 2% and 22% for predicting no change", "least_change_taken_as_resolved": "4%"}, "mean coordination number": {"bar": "missed, with an error in a change of 13% (15% among films), against a bar of 10% and 69% for predicting no change", "least_change_taken_as_resolved": "17%"}}, "failed": {"refractive index": "an error in a change of 76%, against a bar of 3.5% and 18% for predicting no change"}}, "caution": "Some of these results are doubtful; see the notes after them.", "density_g_per_cm3": {"mean": 2.514, "standard_error": 0.0, "cells": 6}, "youngs_modulus_gpa": {"mean": 154.693, "standard_error": 0.928, "cells": 6}, "mean_coordination": {"mean": 3.65, "standard_error": 0.01, "cells": 6}, "mean_bond_length_angstrom": {"mean": 2.065, "standard_error": 0.005, "cells": 6}, "formation_energy_ev_per_atom": {"mean": -0.387, "standard_error": 0.006, "cells": 6}, "pressure_gpa": {"mean": -3.058, "standard_error": 0.864, "cells": 6}, "reuss_lower_bound_on_youngs_modulus_gpa": 151.354, "neighbours": {"N": {"Si": {"number": 3.0, "median_distance_angstrom": 1.757}}, "Si": {"N": {"number": 1.348, "median_distance_angstrom": 1.757}, "Si": {"number": 2.594, "median_distance_angstrom": 2.386}}}, "notes_on_the_results": {"remarks": ["Cell 1 gave no response to a field. Its gap in r²SCAN is under 0.25 eV, which is too narrow for a finite field.", "Cell 2 gave no response to a field. Its ε∞ was very uneven or far too large, as a level in the gap can make it, and is left out.", "Cell 4 gave no response to a field. Its gap in r²SCAN is under 0.25 eV, which is too narrow for a finite field.", "Cell 3's response to a field is kept, but is doubtful. Its gap in r²SCAN is under 0.25 eV on the spectrum's finer mesh, and defect levels often inflate such a cell's ε∞, which here is 12.1.", "HSE06's highest filled and lowest empty levels at Γ, which may be a defect's, lie 0.39, 0.71, 0.32, 0.24 eV apart in the cells. It puts the six levels on each side of the gap 0.41 eV further apart, on average, than r²SCAN does."]}, "run_times": ["melt and quenches on learned NEPs in LAMMPS, and an anneal on PET-MAD-S 1.6, 6 runs (97 to 103 atoms): 3,628 to 4,454 s each on 4 vCPUs (AMD EPYC).", "r²SCAN+rVV10 relaxation in VASP, 6 runs (97 to 103 atoms): 429 to 1,290 s each on 16 vCPUs (AMD EPYC).", "r²SCAN response to a field in VASP, with no result, 2 runs: 36 to 72 s each on 16 vCPUs (AMD EPYC, Intel Xeon).", "r²SCAN+rVV10 elastic constants in VASP, 6 runs (97 to 103 atoms): 865 to 1,314 s each on 16 vCPUs (AMD EPYC).", "HSE06 levels in VASP, 4 runs (97 to 103 atoms): 86 to 1,050 s each on 16 vCPUs (AMD EPYC, Intel Xeon).", "r²SCAN optical spectrum in VASP, 4 runs (97 to 103 atoms): 401 to 845 s each on 16 vCPUs (AMD EPYC).", "r²SCAN response to a field in VASP, 2 runs (97 to 103 atoms): 1,418 to 1,563 s each on 16 vCPUs (AMD EPYC).", "r²SCAN+rVV10 force constants in VASP, 2 runs (97 to 103 atoms): 609 to 947 s each on 16 vCPUs (AMD EPYC).", "r²SCAN response to a field in VASP (again, by damped steps, as the Born charges had missed their sum rule) (97 atoms): 9,740 s on 16 vCPUs (AMD EPYC)."]}